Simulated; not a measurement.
{"property": "adsorption energy", "adsorbate": "BuNH2", "adsorbate_name": "butylamine", "adsorbate_formula": "C4H11N", "surface": "bare TiN(100)", "series": ["Adsorption of ammonia and the primary amines, RNH2, on bare TiN(100), changing the group R", "Adsorption of butyl compounds, BuX, on bare TiN(100), changing the head group X", "Adsorption of BuNH2 on the metals, nitrides and oxides that meet in selective deposition, changing the surface"], "definition": "The energy of the slab with one adsorbate, less those of the relaxed clean slab and the free adsorbate, so that a negative one means binding. It has no zero-point, thermal or spin–orbit term.", "method": "Plane-wave PAW DFT, with a dipole correction and Gaussian smearing of 0.2 eV, extrapolated to none. r²SCAN+rVV10 relaxed the slabs at a cutoff of 570 eV with a shifted 2×2 mesh, and their energies are single points with a Γ-centred 3×3 mesh. rev-vdW-DF2 and vdW-DF2 each relaxed the lowest structure and its references again, with no search of its own (so a looser form may be lower in it) and with the slab scaled to its own lattice, at 510 eV (570 for vdW-DF2). The free adsorbate is in a box, at Γ with 0.01 eV of smearing, relaxed from a conformer that the learned potential OrbMol chose. The DFT code's cutoffs are the middle of a smooth edge, and its single points have its search for lower electronic states. The slab's runs have no spin.", "slab": "The slab was cut from the bulk crystal, with 4 atomic layers. The lowest 2 are held at the bulk's places. Its cell has 52 Ti and 52 N, and one adsorbate on one side, which is 0.86 per nm².", "search": "The learned potential PET-MAD with D3 and another learned potential proposed poses from 240 starts and 48 further moves. DFT took a few steps in 10 trials, and went on to relax 4. The search was for the whole molecule, and didn't look for its reactions, whose products may lie much lower. Starts were put in contact, so a barrier may lie between the gas and a structure here.", "known_errors": "Against 5 measured energies of small molecules on RuO₂, IrO₂ and TiN, r²SCAN+rVV10 failed our check. It missed them by 0.47 eV on average (41% of their mean), mostly binding too strongly. The other methods' errors in the energies were 31% in rev-vdW-DF2, 17% in vdW-DF2 and 36% in RPBE. Against the RPA on its own structures, on Cu, Ru, Mo and TiN, r²SCAN+rVV10 bound molecules more strongly by 0.42 eV on average (44%, in 38 cases), and atoms and radicals by 0.45 eV (12%, in 17). rev-vdW-DF2 did so by 21% and 13%. In 70 random cases, two searches that were at least as thorough as this one differed by over 0.05 eV in five (by up to 1.2 eV, or about 50%), and in a sixth only one of them found a minimum with the molecule whole. So a lower structure is missed in a few per cent or more. In 25 cases, 1.3 to 2 times the area moved the energy by 0.02 eV on average (1%), and 0.19 at most. On ten metallic faces two more held layers moved CO's and O's energies by 0.06 eV on average (2%), and by 0.13 at most. ", "adsorption_energy_eV": {"r²SCAN+rVV10": -1.34, "rev-vdW-DF2": -1.19, "vdW-DF2": -1.07}, "agreement": "The 3 functionals agree on the sign. They span 0.27 eV, or 20% of r²SCAN+rVV10's value.", "log10_of_the_desorption_rate_per_s": {"about": "Only an estimate, which takes the binding energy for the barrier. Its prefactor of 1e16 per second is assumed, and could be off by two or three powers of ten. Each 0.1 eV of error in the energy is about another, and r²SCAN+rVV10 mostly binds too strongly, so the true rate is probably higher, and may lie outside the range. A reaction may come first.", "150 °C": {"r²SCAN+rVV10": 0, "range_over_the_functionals": [0, 3]}, "300 °C": {"r²SCAN+rVV10": 4, "range_over_the_functionals": [4, 7]}}, "in_r²SCAN+rVV10": {"geometry": {"about": "A bond here is a distance within 0.4 Å of the sum of two covalent radii, or 0.3 Å with H.", "binding": "Its N is bonded to 1 Ti of the surface.", "bonds_to_the_surface": {"adsorbate N (which had bonds to 1 C and 2 H) to surface Ti (which had 5 N among its neighbours)": {"ang": [2.31], "bond_index_ICOBI": [0.3]}}, "height_of_its_lowest_N_over_the_outermost_N_and_Ti_ang": 2.31, "its_most_changed_bonds_free_and_adsorbed_ang": {"C–N": [[1.461, 1.476]]}, "angles_free_and_adsorbed_deg": {"at its bonded N": [[106.0, 109.8, 109.9], [106.1, 109.4, 110.5]]}, "largest_move_in_the_slab_but_for_H_ang": {"Ti": 0.1}, "shortest_distance_to_its_periodic_images_ang": 5.17}, "parts_of_the_energy_eV": {"straining_the_slab": 0.08, "straining_the_adsorbate": 0.05, "between_its_periodic_images_without_the_slab": 0.0, "joining_the_two_in_those_shapes": -1.47}, "rVV10's_term_within_the_whole_eV": -0.47, "bader_charges_e": {"net_on_the_adsorbate's_atoms": -0.01, "at_its_closest_bonds_before_and_after": {"adsorbate N (which had bonds to 1 C and 2 H)": [-1.04, -1.1], "surface Ti (which had 5 N among its neighbours)": [1.84, 1.9]}}, "dipole_of_the_free_adsorbate_debye": 1.37, "work_function_clean_and_covered_eV": [2.78, 2.13], "d_band_centre_of_the_clean_site_from_the_fermi_level_eV": {"Ti": 0.83}, "other_relaxed_structures": [{"binding": "Its N is bonded to 1 Ti of the surface.", "closest_bonds": ["adsorbate N (which had bonds to 1 C and 2 H) to surface Ti (which had 5 N among its neighbours), 2.31 Å"], "energy_from_the_same_zero_eV": -1.31}], "structure": {"about": "In Å, from the slab's nearest atom, with z along the outward normal.", "cell_ang": [[10.77, 0.0, 0.0], [0.0, 10.77, 0.0], [0.0, 0.0, 27.0]], "adsorbate": ["C -4.04 -0.67 3.39", "C -2.52 -0.64 3.43", "C -1.97 0.77 3.24", "C -0.45 0.87 3.26", "N 0.19 -0.05 2.30", "H -4.47 -0.11 4.23", "H -4.41 -0.19 2.48", "H -4.43 -1.69 3.42", "H -2.16 -1.05 4.38", "H -2.14 -1.28 2.64", "H -2.36 1.43 4.02", "H -2.35 1.16 2.29", "H -0.15 1.88 2.98", "H -0.09 0.68 4.27", "H 1.20 0.07 2.33", "H 0.01 -1.02 2.56"], "nearest_atoms_of_the_slab": ["Ti 0.00 0.00 0.00", "Ti -2.47 1.65 -0.10", "N 2.10 0.41 0.06", "Ti -4.13 -0.84 -0.10", "N -2.07 -0.43 0.04", "N 0.43 -2.09 0.06", "N -4.54 1.23 0.06", "N -0.40 2.07 0.06", "Ti -1.64 -2.50 -0.10", "N -6.20 -1.25 0.06", "Ti 2.51 -1.67 -0.10", "N -3.71 -2.91 0.06", "N -2.88 3.72 0.06", "Ti 1.68 2.48 -0.10", "Ti -6.61 0.82 -0.10", "Ti -0.81 4.13 -0.10"]}}, "as_the_other_functionals_relaxed_it": {"rev-vdW-DF2": {"lattice_longer_by_percent": 0.1, "bond_from_its_N_to_Ti_ang": 2.31}, "vdW-DF2": {"lattice_longer_by_percent": 2.5, "bond_from_its_N_to_Ti_ang": 2.38}}, "orbital_levels_from_the_vacuum_eV": {"about": "An empty level within 1.2 eV of the vacuum is left out.", "r²SCAN+rVV10": {"free_adsorbate": {"highest_filled": -5.62}}}, "runs_below": "They are those on the slab with its adsorbate, and any that ran out of memory. The references' had like inputs, and are left out with their warnings. The first steps were stopped after six on purpose, which the DFT code can call a failure.", "run_times": ["relaxations with a learned potential, and not DFT (120 atoms): 33 s on one shared H100.", "search for poses with the learned potential PET-MAD-S 1.6.0 and D3 (120 atoms): 1,340 s on 16 vCPUs (AMD EPYC).", "r²SCAN+rVV10 first steps from several poses in the DFT code, 3 runs (120 atoms): 577 to 1,193 s each on 8 vCPUs (AMD EPYC).", "r²SCAN+rVV10 relaxation, 4 runs (120 atoms): 117 to 225 s each on 8 vCPUs (AMD EPYC).", "r²SCAN+rVV10 single point, 4 runs (120 atoms): 290 to 468 s each on 16 vCPUs (AMD EPYC).", "run in the DFT code that needed more memory: 362 s on 8 vCPUs (AMD EPYC).", "rev-vdW-DF2 relaxation (120 atoms): 558 s on 8 vCPUs (AMD EPYC).", "rev-vdW-DF2 single point (120 atoms): 96 s on 16 vCPUs (AMD EPYC).", "vdW-DF2 relaxation (120 atoms): 846 s on 8 vCPUs (AMD EPYC).", "vdW-DF2 single point (120 atoms): 82 s on 16 vCPUs (AMD EPYC)."]}